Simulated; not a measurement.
{"formula": "CoIn6Sn2", "space_group": "P-62m", "property": "orbital make-up of the electronic states", "method": {"name": "r²SCAN, with Löwdin's projections of the states", "program": "our DFT code", "known_error": "In our tests on 61 crystals, our DFT code and VASP agreed within 0.05 eV on a centre and 1 point on a share nine times in ten, but another choice of orbitals often changes a share by 10 to 60% of itself, and typically moves a centre by 0.1 eV, or by 0.3 for an early metal's d and 0.7 for a metal's p."}, "notes": ["Our DFT code projects the states on free atoms' orbitals, made orthogonal by Löwdin's method, and our own script averages over energy, so counts and shares are approximate.", "A shell's centre is the mean energy of the middle 80% of its filled states, over all its element's atoms, and its marks are the means around their 10% and 90% points. Its count includes its share of the bonds, so a formally empty shell has one too.", "Energies are from the Fermi level, and states are counted down to −12 eV, or −17 for In 5s, In 5p, Sn 5s and Sn 5p. A shell may have gaps between its marks, so its centre is a mean and needn't be a level. Weight in a distant band can pull a mark far out, and the centre too.", "Densities of states are of both spins, and are converged to about 5%, except beside narrow peaks and in dips. Those at the Fermi level are averaged over about 0.1 eV, so beside a steep edge they take in its tail.", "The rest of the states lies in shells that aren't named, such as most elements' outer s, or in no orbital, as between the atoms. Most metals' empty p shells aren't projected on, so their neighbours' counts and shares take in part of that weight.", "These states are calculated without spin–orbit coupling, which would split In 5p and Sn 5p.", "The remaining notes are on the crystal's structure and ground state.", "r²SCAN puts the magnetic metals Cr, Fe and Co too low in energy beside many of their compounds, so one that has been made can seem unstable, most of all where that element is among its competing phases. r²SCAN puts grey tin, the reference for Sn, about 0.1 eV per atom too far below white tin, the metal (against the real difference in Mehl et al., arXiv:2010.07168). So a metal's formation energy can be about 0.1 eV too high for each Sn atom, as our fit to measured intermetallics also finds, with a wide scatter. That changes its energy above the hull only where elemental Sn is a competing phase."], "caution": "The crystal's structure or ground state is in some doubt; see the notes after the results.", "structure": {"cell": {"a": 7.717, "c": 4.166}, "sites": [["Co", "1a", 0, 0, 0], ["In", "3f", 0.3531, 0, 0], ["In", "3g", 0.7669, 0, 0.5], ["Sn", "2d", "1/3", "2/3", 0.5]], "relaxed_in": "r²SCAN", "starting_structure": "a calculated one from the Alexandria database"}, "values": {"filled_shells": {"Co 3d": {"electrons_per_atom": 8.0, "centre_eV": -1.42, "lower_mark_eV": -2.7, "upper_mark_eV": -0.6}, "In 5s": {"electrons_per_atom": 1.2, "centre_eV": -5.08, "lower_mark_eV": -9.1, "upper_mark_eV": -1.4}, "In 5p": {"electrons_per_atom": 1.8, "centre_eV": -3.84, "lower_mark_eV": -8.7, "upper_mark_eV": -0.8}, "Sn 5s": {"electrons_per_atom": 1.4, "centre_eV": -7.0, "lower_mark_eV": -9.7, "upper_mark_eV": -2.6}, "Sn 5p": {"electrons_per_atom": 2.6, "centre_eV": -2.99, "lower_mark_eV": -7.0, "upper_mark_eV": -0.7}}, "states_at_the_fermi_level_per_eV_per_atom": 0.39, "mean_states_per_eV_per_atom_in_ranges_from_the_fermi_level": {"−1.5 to 0 eV": 0.71, "−0.3 to 0 eV": 0.35, "0 to 0.3 eV": 0.51, "0 to 1.5 eV": 0.48}, "shares_at_the_fermi_level_percent": {"In 5p": 34, "Co 3d": 23, "In 5s": 19, "Sn 5p": 17, "Sn 5s": 4, "the rest": 3}, "states_at_the_fermi_level_per_eV_per_atom_of_its_element": {"Co 3d": 0.8, "In 5s": 0.11, "In 5p": 0.2, "Sn 5s": 0.071, "Sn 5p": 0.3}}, "ground_state": {"method": "r²SCAN", "program": "our DFT code", "energy_above_hull_meV_per_atom": 79, "magnetic_order": "antiferromagnetic"}, "notes_on_the_results": {"notes": ["Within 1.5 eV of the Fermi level the density of states, per eV and atom and averaged over about 0.1 eV, is highest (1.06) at −0.90 eV. It stays above half of that from −2.08 to −0.58 eV, which reaches beyond those 1.5 eV. Within 1.5 eV of the Fermi level it is lowest (0.33) at −0.10 eV.", "The remaining notes are on the crystal's structure and ground state.", "Only some starts reach its moments, and DFT often gives such a metal moments that the real one lacks, so this one's may not be real."]}, "run_times": {"this_property": ["Our DFT code, r²SCAN single point with density of states (18 atoms, 180 k-points, 800-point k-mesh for the density of states, spin-polarised): 3.4 min on 16 vCPUs (Intel Xeon)."]}}